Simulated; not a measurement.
{"formula": "Sr(NH3)2Cl2", "space_group": "C2/m", "property": "spin–orbit splittings at the band edges", "method": {"name": "r²SCAN with spin–orbit coupling", "program": "dft", "known_error": "In our tests on 11 semiconductors with no atom heavier than tellurium, r²SCAN's split-off energies were typically 5% under the measured ones (in Carrier and Wei, arXiv:cond-mat/0403409), while its gaps are usually too narrow, and its spin splittings have had only one test against measurement (Sakano et al., arXiv:1205.3005)."}, "notes": ["The bands, and so the gap, were made self-consistent with spin–orbit coupling, with no atom moved.", "The crystal has an inversion, which with time reversal keeps every level twofold, so no band's spins are split.", "The remaining notes are on the crystal's structure and ground state.", "The gap in r²SCAN+rVV10 is typically 20 to 30% too narrow, by our tests."], "values": {"r²SCAN_gap_without_the_coupling_eV": 5.53, "r²SCAN_gap_with_the_coupling_eV": 5.53, "valence_top_at": "Γ", "conduction_bottom_at": "Γ", "valence_spin_splitting_meV": 0, "valence_spin_splitting_coefficient_α_eV_Å": 0, "conduction_spin_splitting_meV": 0, "conduction_spin_splitting_coefficient_α_eV_Å": 0}, "structure": {"cell": {"a": 12.945, "b": 4.345, "c": 5.982, "beta": 94.23}, "sites": [["Sr", "2a", 0, 0, 0], ["N", "4i", 0.1386, 0, 0.3475], ["H", "4i", 0.2117, 0, 0.2946], ["H", "8j", 0.1338, 0.1856, 0.4503], ["Cl", "4i", 0.3921, 0, 0.2009]], "relaxed_in": "r²SCAN+rVV10", "starting_structure": "a calculated one from the Alexandria database"}, "ground_state": {"method": "r²SCAN+rVV10", "program": "dft", "energy_above_hull_meV_per_atom": 0, "magnetic_order": "none"}, "notes_on_the_results": {"notes": ["Without the coupling, neither edge is a threefold level that lies clear of the other bands, so no split-off energy is given.", "The remaining notes are on the crystal's structure and ground state.", "The crystal's relaxation began in space group P-1 with 11 atoms in the primitive cell, and ended within 0.03 Å of the higher symmetry of space group C2/m."]}, "run_times": {"this_property": ["r²SCAN single point (11 atoms, 60 k-points): 6 s on 4 vCPUs (AMD EPYC).", "r²SCAN single point (11 atoms, 270 k-points): 6 s on 16 vCPUs (AMD EPYC).", "r²SCAN single point with band energies (11 atoms, 60 k-points, bands at 194 k-points): 4 s on 16 vCPUs (Intel Xeon).", "r²SCAN single point with band energies (11 atoms, 60 k-points, bands at 29 k-points): 9 s on 4 vCPUs (AMD EPYC).", "r²SCAN+SOC single point with band energies (11 atoms, 60 k-points, with a search for the band edges over many further k-points): 7 s on 16 vCPUs (AMD EPYC).", "Together these used 5.5 vCPU-minutes."]}}